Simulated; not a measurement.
{"formula": "CaSc2S4", "space_group": "Cmcm", "property": "Bader charges", "method": {"name": "r²SCAN, with Bader's analysis of the density", "program": "our DFT code", "known_error": "In our tests on over 100 crystals, our DFT code's and VASP's mean charges of an element differed by 0.01 e in the median, and by about 0.3 e at most, in perchlorates, where our DFT code's match a calculation with all the electrons."}, "notes": ["A Bader charge is not an oxidation state: in a salt it's usually smaller, and in an alloy it also counts how the atoms share the space.", "Our own script averages the atoms' charges, and gives any maximum of the density on a bond between two like atoms of a non-metal or metalloid to those atoms.", "The remaining notes are on the crystal's structure and ground state.", "The gap in r²SCAN is typically 20 to 30% too narrow, by our tests."], "structure": {"cell": {"a": 3.73, "b": 12.241, "c": 12.747}, "sites": [["Ca", "4c", 0, 0.1123, 0.25], ["Sc", "8f", 0, 0.3657, 0.069], ["S", "4a", 0, 0, 0], ["S", "4c", 0, 0.4468, 0.25], ["S", "8f", 0, 0.2704, 0.6138]], "relaxed_in": "r²SCAN", "starting_structure": "a calculated one from the Alexandria database"}, "values": {"mean_charges_e": {"Ca": 1.54, "Sc": 1.88, "S": -1.33}, "mean_basin_volumes_Å3": {"Ca": 13.4, "Sc": 10.1, "S": 28.0}}, "ground_state": {"method": "r²SCAN", "program": "our DFT code", "energy_above_hull_meV_per_atom": 10, "magnetic_order": "none"}, "notes_on_the_results": {"notes": ["The remaining notes are on the crystal's structure and ground state.", "The crystal lies 10 meV per atom above another structure of this formula, a measured one (COD 2106988) in space group Pnma."]}, "run_times": {"this_property": ["Our DFT code, r²SCAN single point with Bader charges (14 atoms, 180 k-points): 20 s on 4 vCPUs (AMD EPYC)."]}}